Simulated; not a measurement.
{"formula": "MgF2", "space_group": "Pbcn", "property": "spin–orbit splittings at the band edges", "method": {"name": "r²SCAN with spin–orbit coupling", "program": "dft", "known_error": "In our tests on 11 semiconductors with no atom heavier than tellurium, r²SCAN's split-off energies were typically 5% under the measured ones (in Carrier and Wei, arXiv:cond-mat/0403409), while its gaps are usually too narrow, and its spin splittings have had only one test against measurement (Sakano et al., arXiv:1205.3005)."}, "notes": ["The bands, and so the gap, were made self-consistent with spin–orbit coupling, with no atom moved.", "The crystal has an inversion, which with time reversal keeps every level twofold, so no band's spins are split.", "The remaining notes are on the crystal's structure and ground state.", "The gap of a halide in r²SCAN is typically 25 to 35% too narrow, by our tests."], "values": {"r²SCAN_gap_without_the_coupling_eV": 8.27, "r²SCAN_gap_with_the_coupling_eV": 8.27, "valence_top_at": "Γ", "conduction_bottom_at": "Γ", "valence_spin_splitting_meV": 0, "valence_spin_splitting_coefficient_α_eV_Å": 0, "conduction_spin_splitting_meV": 0, "conduction_spin_splitting_coefficient_α_eV_Å": 0}, "measured": ["Measured on MgF2 (P42/mnm): band gap 12.0 eV.", "Measured on MgF2 (P42/mnm): optical gap 11.8 eV (single crystal)."], "structure": {"cell": {"a": 4.582, "b": 5.554, "c": 5.045}, "sites": [["Mg", "4c", 0, 0.1565, 0.25], ["F", "8d", 0.2297, 0.1151, 0.5822]], "relaxed_in": "r²SCAN", "starting_structure": "a calculated one from the Materials Cloud three-dimensional crystals database, as copied in the data set Massive Atomic Diversity"}, "ground_state": {"method": "r²SCAN", "program": "dft", "energy_above_hull_meV_per_atom": 7, "magnetic_order": "none"}, "notes_on_the_results": {"notes": ["Without the coupling, neither edge is a threefold level that lies clear of the other bands, so no split-off energy is given.", "The remaining notes are on the crystal's structure and ground state.", "The crystal lies 7 meV per atom above another structure of this formula, one from the Materials Project in space group P4_2/mnm."]}, "run_times": {"this_property": ["r²SCAN+SOC single point with band energies (12 atoms, 72 k-points, with a search for the band edges over many further k-points): 5 s on 16 vCPUs (AMD EPYC)."]}}